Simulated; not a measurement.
{"formula": "Ba2Zr7O16", "space_group": "R-3", "property": "surface energy and band edges", "of": {"face": "(0 0 0 1)", "termination": "3 O, with 3 Zr at 0.57 Å beneath it as cut"}, "method": {"name": "r²SCAN on a slab, with HSE06 for the band edges that are marked so", "program": "dft", "known_error": "In our tests on ten faces, ionisation energies were on average 0.4 eV off in HSE06 and 0.8 in r²SCAN, and up to 1.1 and 1.7 too low (MgO), and seven faces' affinities 0.3 and 0.4 eV off on average, and up to 0.9 and 1.2; the surface energy is untested."}, "notes": ["The band edges are the crystal's own, and leave out the face's states in the gap.", "The cut breaks 16.5 Zr–O (2.18 Å) bonds per nm², for the two new faces together.", "The slab is bare and stoichiometric. A learned potential (PET-OMat) chose its cut and starting positions, from which r²SCAN relaxed it, with its middle held. A reconstruction may have been missed.", "The remaining notes are on the crystal's structure and ground state.", "The gap in r²SCAN is typically 20 to 30% too narrow, by our tests."], "caution": "Some of these results are doubtful; see the notes after them.", "values": {"surface_energy_J_per_m2": 1.29, "ionisation_energy_eV": 6.72, "electron_affinity_eV": 2.37, "ionisation_energy_hse06_eV": 7.37, "electron_affinity_hse06_eV": 1.95, "gap_at_face_eV": 3.41, "filled_surface_states_above_valence_top_eV": 0.94, "tensile_surface_stress_averaged_over_directions_N_per_m": 3.8, "outer_atoms_move_out_from_slab_middle_A": {"O": {"least": -0.22, "greatest": 0.05}}}, "structure": {"cell": {"a": 6.479, "c": 27.197}, "sites": [["Ba", "6c", 0, 0, 0.3337], ["Zr", "3a", 0, 0, 0], ["Zr", "18f", 0.0021, 0.3689, 0.8837], ["O", "6c", 0, 0, 0.2342], ["O", "6c", 0, 0, 0.4315], ["O", "18f", 0.0054, 0.2693, 0.9551], ["O", "18f", 0.0132, 0.2889, 0.1374]], "relaxed_in": "r²SCAN", "starting_structure": "a calculated one from the Materials Project", "slab": {"atoms": 75, "thickness_A": 27.2, "surface_cell": {"a": 6.48, "b": 6.48, "gamma": 120.0}}}, "ground_state": {"method": "r²SCAN", "program": "dft", "energy_above_hull_meV_per_atom": 34, "magnetic_order": "none"}, "notes_on_the_results": {"notes": ["Relaxing moves O atoms by up to 1.3 Å, so the values are of a face that has rearranged, and may no longer end as it was cut."]}, "run_times": {"this_property": ["The learned potential PET-OMat, first guess at the structure, which DFT may not use (25 atoms): 11 s on 4 vCPUs (Intel Xeon).", "The learned potential PET-OMat, screening and relaxations of candidate slabs, 4 runs: from 3.6 min (at most 128 atoms, 1 face) to 6.7 min (at most 128 atoms, 13 faces) on 16 vCPUs, summing to 22 min.", "r²SCAN relaxation in a fixed cell (100 atoms, 4 k-points, cell with vacuum, 8 steps): 1.9 min on 16 vCPUs (AMD EPYC).", "r²SCAN single point, 2 runs: 70 s (25 atoms, 48 k-points) and 3.9 min (100 atoms, 6 k-points, cell with vacuum) on 4 vCPUs (Intel Xeon).", "r²SCAN relaxation in a fixed cell, 5 runs (cell with vacuum): from 23 s (50 atoms, 9 k-points, 7 steps) to 1.8 min (150 atoms, 4 k-points, 9 steps) on 16 vCPUs, summing to 3.6 min.", "r²SCAN single point, 7 runs (cell with vacuum): from 13 s (50 atoms, 4 k-points) to 68 s (150 atoms, 6 k-points) on 16 vCPUs (AMD EPYC), summing to 3.7 min.", "r²SCAN single point, 3 runs: from 18 s (25 atoms, 48 k-points) to 30 s (25 atoms, 60 k-points) on 4 vCPUs (AMD EPYC), summing to 73 s.", "r²SCAN single point with band energies, 3 runs (cell with vacuum): from 56 s (75 atoms, 16 k-points, bands at 20 k-points) to 2.7 min (150 atoms, 6 k-points, bands at 14 k-points) on 16 vCPUs (AMD EPYC), summing to 4.8 min.", "r²SCAN single point with band energies (25 atoms, 25 k-points, bands at 1 k-point): 9 s on 4 vCPUs (AMD EPYC).", "HSE06 single point with band energies (25 atoms, 25 k-points, bands at 4 k-points): 32 s on 16 vCPUs (Intel Xeon).", "HSE06 single point, 3 runs (4 k-points, cell with vacuum): from 35 s (50 atoms) to 3.0 min (100 atoms) on 16 vCPUs (AMD EPYC), summing to 4.5 min.", "Together these used 11 vCPU-hours.", "These runs were for 3 cuts of its faces together."]}}